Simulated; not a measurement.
{"formula": "PbMgF6", "space_group": "R-3", "property": "shifts of the vibrations at Γ with pressure", "method": {"name": "harmonic modes at Γ, from force constants by perturbation theory in r²SCAN, in cells with 2% less and more volume, with the shape and atoms relaxed", "program": "Our DFT code, with our own scripts for the modes and their slopes", "known_error": "In our tests on 14 insulators without moments, half of 62 measured slopes, all under 10 cm⁻¹ per GPa, were met within 0.4, and nine in ten within 1.1."}, "notes": ["A Grüneisen parameter is −d ln ν/d ln V, and a slope is that times the frequency over the bulk modulus, both at zero pressure and 0 K.", "In our tests, two codes' Grüneisen parameters differed by up to 0.15 for lines above 170 cm⁻¹, and mostly by up to 0.4 for those from 90 to 150, and none under 90 was compared. For a line near 90 cm⁻¹ that pressure softens fast, they were −5.9 and −4.4.", "Polar modes are taken at their transverse frequencies.", "The vibrations are calculated without spin–orbit coupling, which can shift them with such heavy atoms.", "The remaining notes are on the crystal's structure and ground state.", "The gap of a halide in r²SCAN is typically 25 to 35% too narrow, by our tests."], "caution": "The crystal's structure or ground state is in some doubt; see the notes after the results.", "values": {"highest_mode_slope_cm-1_per_GPa": -1.7, "highest_mode_gruneisen_parameter": -0.06, "least_gruneisen_parameter_of_modes_from_50_cm-1": -0.5, "modes": [{"frequency_cm-1": 124, "symmetry": "Eg", "allowed_in": "Raman", "gruneisen_parameter": 2.8, "slope_cm-1_per_GPa": 17.5, "kinetic_energy_and_motion": "F 100%"}, {"frequency_cm-1": 131, "symmetry": "Eu", "allowed_in": "infrared", "gruneisen_parameter": -0.5, "slope_cm-1_per_GPa": -3.0, "kinetic_energy_and_motion": "F 93%"}, {"frequency_cm-1": 156, "symmetry": "Au", "allowed_in": "infrared", "gruneisen_parameter": 0.1, "slope_cm-1_per_GPa": 0.9, "kinetic_energy_and_motion": "F 77%, Pb 23%"}, {"frequency_cm-1": 184, "symmetry": "Eu", "allowed_in": "infrared", "gruneisen_parameter": 0.3, "slope_cm-1_per_GPa": 2.8, "kinetic_energy_and_motion": "F 64%, Pb 19%, Mg 16%"}, {"frequency_cm-1": 202, "symmetry": "Au", "allowed_in": "infrared", "gruneisen_parameter": 1.21, "slope_cm-1_per_GPa": 12.4, "kinetic_energy_and_motion": "F 86%"}, {"frequency_cm-1": 208, "symmetry": "Ag", "allowed_in": "Raman", "gruneisen_parameter": 2.64, "slope_cm-1_per_GPa": 27.9, "kinetic_energy_and_motion": "F 100%"}, {"frequency_cm-1": 239, "symmetry": "Ag", "allowed_in": "Raman", "gruneisen_parameter": 0.76, "slope_cm-1_per_GPa": 9.2, "kinetic_energy_and_motion": "F 100%"}, {"frequency_cm-1": 260, "symmetry": "Eg", "allowed_in": "Raman", "gruneisen_parameter": 0.79, "slope_cm-1_per_GPa": 10.4, "kinetic_energy_and_motion": "F 100%"}, {"frequency_cm-1": 359, "symmetry": "Eu", "allowed_in": "infrared", "gruneisen_parameter": 0.58, "slope_cm-1_per_GPa": 10.5, "kinetic_energy_and_motion": "Mg 70%, F 22%; stretches Mg–F"}, {"frequency_cm-1": 369, "symmetry": "Au", "allowed_in": "infrared", "gruneisen_parameter": 0.93, "slope_cm-1_per_GPa": 17.4, "kinetic_energy_and_motion": "Mg 72%, F 18%; stretches Mg–F"}, {"frequency_cm-1": 430, "symmetry": "Eg", "allowed_in": "Raman", "gruneisen_parameter": 0.21, "slope_cm-1_per_GPa": 4.6, "kinetic_energy_and_motion": "F 100%; stretches Pb–F"}, {"frequency_cm-1": 515, "symmetry": "Au", "allowed_in": "infrared", "gruneisen_parameter": 0.14, "slope_cm-1_per_GPa": 3.6, "kinetic_energy_and_motion": "F 87%; stretches Pb–F and Mg–F"}, {"frequency_cm-1": 519, "symmetry": "Eu", "allowed_in": "infrared", "gruneisen_parameter": 0.12, "slope_cm-1_per_GPa": 3.2, "kinetic_energy_and_motion": "F 88%; stretches Pb–F and Mg–F"}, {"frequency_cm-1": 565, "symmetry": "Ag", "allowed_in": "Raman", "gruneisen_parameter": -0.06, "slope_cm-1_per_GPa": -1.7, "kinetic_energy_and_motion": "F 100%; stretches Pb–F"}], "bulk_modulus_GPa": 20, "percent_change_of_axes_for_1_percent_of_volume": {"a": 0.54, "c": -0.07}}, "structure": {"cell": {"a": 5.185, "c": 14.162}, "sites": [["Pb", "3a", 0, 0, 0], ["Mg", "3b", 0, 0, 0.5], ["F", "18f", 0.0093, 0.3714, 0.2482]], "relaxed_in": "r²SCAN", "starting_structure": "a measured one from the Crystallography Open Database"}, "ground_state": {"method": "r²SCAN", "program": "our DFT code", "energy_above_hull_meV_per_atom": 0, "magnetic_order": "none"}, "repeats": [{"of": "the vibrations' shifts with pressure", "report": ["The three cells' force constants were calculated again, by displacements in VASP with r²SCAN, which gives a Grüneisen parameter of −0.44 at 131 cm⁻¹ and −0.06 at 566 cm⁻¹. The strained cells and the bulk modulus are the first calculation's, and weren't repeated."]}], "notes_on_the_results": {"notes": ["A separate calculation of its harmonic spectrum, by frozen waves, found no imaginary mode at its own wavevectors.", "The remaining notes are on the crystal's structure and ground state.", "Learned potentials relaxed some other structures of this formula and put them higher, and DFT didn't calculate them, so one may still be lower."]}, "run_times": {"this_property": ["Our DFT code, r²SCAN relaxation in a fixed cell, 5 runs (8 atoms, 7×7×7 k-mesh): from 5 s (1 step) to 10 s (4 steps) on 16 vCPUs (AMD EPYC), summing to 39 s.", "Our DFT code, r²SCAN DFPT Γ-point phonons with their ground state, 3 runs (8 atoms, 98 k-points): 7 to 11 s each on 16 vCPUs, summing to 27 s.", "Together these used 18 vCPU-minutes."]}}